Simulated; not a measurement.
{"formula": "Cu2HgSnS4", "space_group": "I-42m", "property": "core-level shift in X-ray photoemission", "of": {"line": "S 2p", "reference": "2H-TaS₂, in space group 194"}, "method": {"name": "r²SCAN without spin–orbit coupling, with a core electron taken out of one atom in a supercell of 64 atoms, and the valence electrons relaxed (ΔSCF). Our own script subtracts the reference crystal's result", "program": "VASP 6.6.1", "known_error": "In our tests on 43 lines of metals it missed the measured shifts by 0.3 eV on average, and Pd's and Pt's in intermetallics were about 0.6 too high."}, "notes": ["A positive shift is a higher binding energy than the reference's. The initial-state part is from the level's depth in the ground state, and the screening part is positive where the hole is screened less well than in the reference. Satellites, vibrations and surfaces are left out.", "The level's depth is from the crystal's own cell, and the screening part from two runs of the supercell with the same settings, with the hole and without. There the hole's atom is a species of its own, and the others may have softer PAW files.", "The reference was calculated at its measured structure.", "The remaining notes are on the crystal's structure and ground state.", "r²SCAN puts Cu's and Ag's filled d levels too high, so such a compound's gap is typically 0.6 to 1.1 eV too narrow, and can close."], "caution": "Some of these results are doubtful; see the notes after them.", "structure": {"cell": {"a": 5.587, "c": 10.931}, "sites": [["Cu", "4d", 0, 0.5, 0.25], ["Hg", "2a", 0, 0, 0], ["Sn", "2b", 0, 0, 0.5], ["S", "8i", 0.2399, 0.2399, 0.3588]], "relaxed_in": "r²SCAN", "starting_structure": "a calculated one from the Materials Project"}, "values": {"binding_energy_from_the_fermi_level_eV": 161.93, "binding_energy_shift_eV": 1.12, "initial_state_part_eV": 1.13, "screening_part_eV": -0.01, "counted_from": "the Fermi level", "reference_counted_from": "the Fermi level"}, "ground_state": {"method": "r²SCAN", "program": "our DFT code", "energy_above_hull_meV_per_atom": 6, "magnetic_order": "none"}, "notes_on_the_results": {"notes": ["The crystal has too few states at the Fermi level to take the hole's electron, so the supercell is left charged, with no correction for that. The energies may be too low by 0.1 to 0.3 eV."]}, "run_times": {"this_property": ["VASP, r²SCAN ground state with its core levels, 2 runs: 26 s (6 atoms, 900 k-points) and 81 s (8 atoms, 600 k-points) on 16 vCPUs.", "VASP, r²SCAN ΔSCF core-level binding energy from a ground state and a core-hole run, 3 runs: from 12 min to 16 min (both of those: 64 atoms, 16 k-points) on 16 vCPUs, summing to 42 min.", "Together these used 12 vCPU-hours.", "Its runs, timed or not, include those on its reference."]}}